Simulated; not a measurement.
{"formula": "Sc2HfCo9", "space_group": "R-3m", "property": "relaxed structure and formation energy", "method": {"name": "r²SCAN", "program": "dft", "known_error": "On magnetic metals in our tests, it missed measured formation enthalpies by 0.08 eV per atom and volumes by 2% on average. Its competing phases and elements may have used any of our builds. Put on one zero, their energies agreed within 0.13 meV per atom in nine of ten, but about one magnetic run in fifty ended in another state."}, "notes": ["A learned potential took the relaxation's first steps, and DFT finished it. No distortion of lower symmetry was looked for, except any that an order of spins or orbitals brings, so the crystal may be unstable against one.", "The values with spin–orbit coupling rest on a further run, with no atom moved and the spins started along c. All the others leave it out.", "The hull is built from a list of measured and predicted phases of these elements, in the same method. Most of those were relaxed by a learned potential and then loosely by DFT, which in a few left the potential's cell as it was.", "In our tests the cohesive energies of 22 transition metals missed by 0.4 eV per atom on average, and a compound carries its elements' errors in proportion.", "The states at the Fermi level are averaged over about 0.1 eV.", "A label such as Co1 counts that element's sites, in the structure's order.", "The formation energy is relative to hcp Sc (ferromagnetic in r²SCAN, unlike the real metal; the moments lower that metal by about 40 meV per Sc atom), hcp Hf and ferromagnetic fcc Co (lower in r²SCAN than its usual form).", "Our list of phases has no other structure of this formula, so none was compared.", "r²SCAN puts the magnetic metals Cr, Fe and Co too low in energy beside many of their compounds, so one that has been made can seem unstable, most of all where that element is among its competing phases. In our tests, the formation energies of CoSb, Co₂P, Zr₂Co, HfCo₂, FeGe, FeSi and Cr₃Si lay about 0.1 to 0.2 eV per atom above measured ones, but those of Pt's alloys with Cr or Fe (CrPt₃, FePt, FePt₃ and Fe₃Pt) lay about as far below.", "r²SCAN can give a metal moments that are too large, or that the real one lacks, and can choose the wrong order."], "structure": {"cell": {"a": 4.801, "c": 23.702}, "sites": [["Sc", "6c", 0, 0, 0.1417], ["Hf", "3a", 0, 0, 0], ["Co", "3b", 0, 0, 0.5], ["Co", "6c", 0, 0, 0.3325], ["Co", "18h", 0.1665, 0.8335, 0.2504]], "relaxed_in": "r²SCAN", "before_relaxation": {"source": "a calculated one from the Alexandria database", "space_group": "R-3m", "cell": {"a": 4.796, "c": 23.819}, "sites": [["Sc", "6c", 0, 0, 0.1401], ["Hf", "3a", 0, 0, 0], ["Co", "3b", 0, 0, 0.5], ["Co", "6c", 0, 0, 0.3349], ["Co", "18h", 0.1645, 0.8355, 0.2506]]}}, "values": {"formation_energy_eV_per_atom": -0.184, "energy_above_hull_meV_per_atom": 39, "cohesive_energy_eV_per_atom": 4.93, "band_gap_eV": 0.0, "states_at_fermi_level_per_eV_per_atom": 1.14, "unenhanced_sommerfeld_coefficient_mJ_per_K2_per_mol_of_atoms": 2.7, "density_g_per_cm3": 8.41, "volume_Å3_per_atom": 13.14, "magnetic_order": "ferromagnetic", "kind_of_order_is_decided_in_this_method": true, "net_moment_μB_per_formula_unit": 11.94, "formation_energy_with_spin_orbit_eV_per_atom": -0.185, "band_gap_with_spin_orbit_eV": 0.0, "states_at_fermi_level_with_spin_orbit_per_eV_per_atom": 1.13, "dimensions_of_bonding": 3, "is_polar": false, "nearest_neighbours_Å": {"Co–Co": 2.39, "Hf–Co": 2.77, "Sc–Co": 2.78}, "neighbours": {"Sc": "12 Co (6 at 2.78, 3 at 2.83 and 3 at 2.92 Å), 3 Sc at 3.01 Å and 1 Hf at 3.36 Å", "Hf": "18 Co (6 at 2.77 and 12 at 3.10 Å) and 2 Sc at 3.36 Å", "Co1": "6 Co at 2.42 Å and 6 Sc at 2.83 Å [icosahedron]", "Co2": "9 Co (3 at 2.39, 3 at 2.42 and 3 at 2.77 Å) and 3 Hf at 2.77 Å", "Co3": "7 Co (1 at 2.39, 4 at 2.40 and 2 at 2.42 Å), 3 Sc (2 at 2.78 and 1 at 2.92 Å) and 2 Hf at 3.10 Å [icosahedron]"}, "lowest_mixture_of_other_formulas": [{"formula": "ScCo2", "space_group": "Fd-3m", "share_of_atoms": 0.5, "formation_energy_eV_per_atom": -0.275, "structure_is_from": "the Materials Project"}, {"formula": "Hf6Co23", "space_group": "Fm-3m", "share_of_atoms": 0.403, "formation_energy_eV_per_atom": -0.211, "structure_is_from": "the Materials Project"}, {"formula": "Co", "share_of_atoms": 0.097}], "energy_above_that_mixture_meV_per_atom": 39}, "run_times": {"relaxation_and_ground_state": ["The learned potential PET-OMat, first guess at the structure, which DFT may not use (12 atoms): 8 s on 4 vCPUs (AMD EPYC).", "r²SCAN single point, 2 runs (12 atoms, spin-polarised): 21 s (64 k-points) and 66 s (242 k-points, light settings) on 4 vCPUs (AMD EPYC).", "r²SCAN relaxation, 4 runs (spin-polarised): from 26 s (12 atoms, 256 k-points, 9 steps) to 2.1 min (24 atoms, 120 k-points, 11 steps) on 16 vCPUs (AMD EPYC), summing to 4.2 min.", "r²SCAN single point, 8 runs (12 atoms, light settings): from 13 s (242 k-points) to 88 s (242 k-points, spin-polarised) on 4 vCPUs (AMD EPYC), summing to 4.7 min.", "r²SCAN single point, 10 runs (spin-polarised): from 12 s (12 atoms, 500 k-points) to 49 s (12 atoms, 242 k-points, light settings) on 16 vCPUs (AMD EPYC), summing to 4.2 min.", "r²SCAN single point with band energies (12 atoms, 500 k-points, bands at 154 k-points, spin-polarised): 34 s on 16 vCPUs (AMD EPYC).", "r²SCAN single point with density of states (12 atoms, 108 k-points, 864-point k-mesh for the density of states, spin-polarised): 13 s on 16 vCPUs (AMD EPYC).", "r²SCAN+SOC single point with density of states (12 atoms, 108 k-points, 864-point k-mesh for the density of states): 37 s on 16 vCPUs (AMD EPYC).", "Together these used 3.0 vCPU-hours."]}}